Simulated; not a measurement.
{"formula": "SrRh2As2", "space_group": "P4/nmm", "property": "optical response and colour of a metal", "method": {"name": "r²SCAN", "program": "dft", "known_error": "In our tests on 21 metals, its reflectance near 633 nm missed the measured one by 4 percentage points in the median, but by 19 to 28 in copper, TiN and AuAl₂, and in an earlier test by 38 in VN."}, "notes": ["The spectrum is that of independent particles, without local fields or spin–orbit coupling. The free electrons' damping isn't calculated, but taken as 0.1 eV. The transitions between bands are smeared by 0.1 eV, and their lifetimes, which would smooth peaks and dips, are left out.", "A reflectance is a flat surface's at normal incidence, and the colour is that of its mirror reflection in daylight. They and ε are means over polarisations. The film is free-standing and has that mean ε, and the sunlight is AM1.5G. The sphere is far smaller than the wavelength, and a value for a range is a mean over photon energy.", "These are the figures of the magnetic order that is given, and can change much with that order. The plasma energy and colour can be far off if the moments are false.", "The lowest plasmon is taken as the first energy at which ε₁ rises through zero with an ε₂ under 2, or under 5 if that zero is sharp. The strongest peak of energy loss can lie far higher. Over 8 eV ε₁ often grazes zero, so the plasmon can be many eV wide, and another zero could have counted. Its energy hasn't been tested against measurement."], "caution": "The crystal's structure or ground state is in some doubt; see the notes after the results.", "values": {"unscreened_plasma_energy_of_free_electrons_eV": 4.12, "least_unscreened_plasma_energy_over_polarisations_eV": 2.59, "polarisation_of_plasmon_and_onset": "across c", "lowest_plasmon_eV": 16.77, "interband_onset_eV": null, "reflectance_percent": {"450 nm": 42, "550 nm": 47, "633 nm": 51, "650 nm": 53}, "permittivity_at_633_nm": {"ε1": -3.6, "ε2": 11}, "interband_ε2": {"0.5 eV": 53, "0.75 eV": 39, "1 eV": 26, "1.25 eV": 27, "1.5 eV": 22, "2 eV": 10, "3 eV": 6.9, "5 eV": 7.3}, "plasmonic_quality_−ε1/ε2_at_633_nm": 0.34, "colour_CIELAB": {"L*": 75, "a*": 0, "b*": 7, "C*": 7}, "sunlight_absorbed_by_an_opaque_piece_percent": 43, "daylight_through_a_10_nm_film_percent": 39, "width_of_hyperbolic_range_eV": 0.0, "absorption_of_a_small_sphere_in_water_um2_per_um3": {"400 to 700 nm": 27, "700 to 1350 nm": 6.6}, "mean_interband_ε2_from_800_to_2500_nm": 32}, "structure": {"origin_choice": 2, "cell": {"a": 4.351, "c": 9.926}, "sites": [["Sr", "2c", 0.25, 0.25, 0.2566], ["Rh", "2a", 0.75, 0.25, 0], ["Rh", "2c", 0.25, 0.25, 0.6173], ["As", "2b", 0.75, 0.25, 0.5], ["As", "2c", 0.25, 0.25, 0.8703]], "relaxed_in": "r²SCAN", "starting_structure": "a calculated one from the Open Quantum Materials Database"}, "ground_state": {"method": "r²SCAN", "program": "dft", "energy_above_hull_meV_per_atom": 48, "magnetic_order": "ferromagnetic", "kind_of_order_is_decided_in_this_method": false}, "notes_on_the_results": {"notes": ["The free electrons' plasma energy is 4.12 eV (4.7 across c and 2.6 along c). The plasmon is given for light polarised across c, where the crystal conducts best. That polarisation's ε₁ first rises through zero at 2.78 eV, but with an ε₂ of 8.0 that is too damped to count as a plasmon. The lowest zero that is sharp, or has little loss, is the plasmon at 16.77 eV.", "Up to 8 eV, the mean ε₂ of the transitions between bands has a local peak of 7.6 at 5.9 eV. For light polarised across c, the ε₂ of the transitions between bands is already over 1 at 0.3 eV, the lowest energy that is looked at, so no onset is given. A clear window, in which it stays under 1 just above the plasmon, is looked for only where the plasmon lies under 5 eV.", "At 633 nm, by axis, ε is −0.63 + 10i across c and −9.6 + 11i along c. Depending on the polarisation, it reflects 44% across c and 66% along c, a contrast of 22 points.", "Between 0.5 and 5 eV, a small sphere of it in water absorbs with its most prominent peak at 3.28 eV, where its cross-section for each volume is 41 μm² per μm³ and ε is −0.14 + 4.0i for the polarisation that absorbs most. The sphere's plasmon needs ε₁ near −3.5 and a small ε₂.", "From 6.64 eV to 7.24 eV, ε₁ is negative for one polarisation and positive for another, and that is the widest of several such stretches. But to count as hyperbolic it has to be larger in size than ε₂ in both, and no such range is 0.05 eV wide. Within that stretch it comes nearest at 6.80 eV, where ε is −0.36 + 6.3i across c and 1.5 + 4.3i along c.", "The remaining notes are on the crystal's structure and ground state.", "The crystal lies 48 meV per atom above another structure of this formula, one from our own calculations in space group P2_1/c.", "Another structure of this formula, one from the Materials Project in space group I4/mmm, lies 41 meV per atom below the crystal.", "The magnetic order is undecided, since the lowest states are too close to rank with confidence. DFT often gives a metal weak moments that the real one lacks, so this one's may not be real."]}, "run_times": {"this_property": ["r²SCAN single point with independent-particle optics (10 atoms, 512 k-points, 163 bands, k·p interpolation between the k-points, spin-polarised): 54 s on 16 vCPUs (AMD EPYC)."]}}